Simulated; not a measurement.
{"formula": "Na2UO4", "space_group": "Cmmm", "property": "refractive index and optical absorption", "method": {"name": "r²SCAN by independent particles, moved to HSE06's gap, without excitons, local fields, phonons or spin–orbit coupling", "program": "dft", "known_error": "In our tests on 54 crystals with direct gaps over 1.2 eV, it missed the refractive index measured below the gap by 3% on average, while Abbe numbers were about a quarter too high, and absorption near the edge was often only half the measured."}, "notes": ["The onsets share the error of HSE06's gap. In our three tests on gaps that end in an empty f level, HSE06 without spin–orbit coupling lay 0 to 1.1 eV above the measured optical gap.", "Coordinates of k are in the reciprocal axes of the conventional cell.", "The remaining notes are on the crystal's structure and ground state.", "Where empty 5f levels set the gap, that in r²SCAN can be far narrower than a hybrid functional's, and we haven't tested it against measurement.", "With spin–orbit coupling a gap in r²SCAN is usually too narrow, so it needn't be nearer the real one than the gap without."], "caution": "Some of these results are doubtful; see the notes after them.", "values": {"refractive_index_at_long_wavelengths": 1.78, "electronic_permittivity": 3.17, "refractive_index_at_589_nm": 1.82, "refractive_index_at_589_nm_by_polarisation": {"along a": 1.66, "along b": 1.84, "along c": 1.94}, "birefringence_at_long_wavelengths": 0.25, "birefringence_at_589_nm": 0.279, "abbe_number": 29, "onset_of_direct_absorption_at_1_per_μm_eV": 4.7, "onset_above_band_gap_eV": 0.69, "onset_of_direct_absorption_at_10_per_μm_eV": 4.9, "direct_absorption_at_589_nm_per_μm": 0, "efficiency_of_an_ideal_solar_cell_0.5_μm_thick_by_direct_absorption_percent": 0.0}, "structure": {"cell": {"a": 6.679, "b": 9.696, "c": 3.491}, "sites": [["Na", "4e", 0.25, 0.25, 0], ["U", "2c", 0.5, 0, 0.5], ["O", "4g", 0.306, 0, 0], ["O", "4j", 0, 0.3004, 0.5]], "relaxed_in": "r²SCAN", "starting_structure": "a calculated one from the Materials Project"}, "ground_state": {"method": "r²SCAN", "program": "dft", "energy_above_hull_meV_per_atom": 56, "magnetic_order": "none"}, "notes_on_the_results": {"notes": ["Every transition is moved up by 1.73 eV, which makes the least direct gap 4.02 eV, as in HSE06. That is also its band gap.", "The transition across r²SCAN's least direct gap, at the zone-boundary point k = (0, 1, 0), is forbidden or nearly so: its Kane energy 2|p|²/m is under 0.01 eV. No transition at that point up to 3.0 eV higher has a mean Kane energy of 1 eV.", "Direct absorption that is under 1 per μm, but can still matter in a thick piece, begins at the least direct gap of 4.02 eV.", "Some polarisation reaches 1 per μm at 4.11 eV, and each has done so by 4.37 eV. But they don't all reach it at once until 5.04 eV. By axis, it is first reached at 4.36 eV along a, 4.11 eV along b and 4.25 eV along c.", "Up to 11 eV, the mean ε₂, smoothed by 0.1 eV, has 5 peaks, of which the lowest in energy and the most prominent are 1.7 at 5.0 eV, 4.4 at 5.9 eV, 5.8 at 9.6 eV and 4.1 at 10.6 eV.", "With an empty 5f shell, the real absorption can begin far under HSE06's gap. UO₃'s begins about 1 eV under it (Wei et al., Chem. Sci. 16, 6744, 2025), and uranyl salts absorb from 2.5 eV (Skrodzki et al., Sci. Rep. 8, 11629, 2018), though our HSE06 gives UO₂F₂ a gap of 5.0 eV. If p, d or f levels of uranium form a band edge, spin–orbit coupling mixes them, which can brighten a weak or forbidden transition, though not one that parity forbids, and can shrink the spread between polarisations. r²SCAN misplaces the f levels of uranium, so the transitions from or to them are unreliable.", "Spin–orbit coupling, which is left out, narrows the least direct gap by 0.37 eV, and may move the onsets by as much.", "The remaining notes are on the crystal's structure and ground state.", "The crystal lies 56 meV per atom above another structure of this formula, one from the Materials Project in space group Pbam."]}, "run_times": {"this_property": ["HSE06 single point with band energies (7 atoms, 105 k-points, bands at 5 k-points): 40 s on 16 vCPUs (AMD EPYC).", "r²SCAN single point with independent-particle optics (7 atoms, 144 k-points, 72-point k-mesh for the optics, 64 bands, k·p interpolation between the k-points): 54 s on 4 vCPUs (Intel Xeon).", "r²SCAN single point with independent-particle optics (7 atoms, 144 k-points, 1 k-point for the optics, 24 empty bands): 11 s on 4 vCPUs (AMD EPYC).", "Together these used 15 vCPU-minutes."]}}